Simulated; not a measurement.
{"formula": "Cd3ZnTe4", "space_group": "I-42m", "property": "spin–orbit splittings at the band edges", "method": {"name": "r²SCAN with spin–orbit coupling", "program": "dft", "known_error": "In our tests on 11 semiconductors with no atom heavier than tellurium, r²SCAN's split-off energies were typically 5% under the measured ones (in Carrier and Wei, arXiv:cond-mat/0403409), while its gaps are usually too narrow, and its spin splittings have had only one test against measurement (Sakano et al., arXiv:1205.3005)."}, "notes": ["The bands, and so the gap, were made self-consistent with spin–orbit coupling, with no atom moved.", "The remaining notes are on the crystal's structure and ground state.", "The gap in r²SCAN+rVV10 is typically 20 to 30% too narrow, by our tests.", "With spin–orbit coupling a gap in r²SCAN+rVV10 is usually too narrow, so it needn't be nearer the real one than the gap without."], "structure": {"cell": {"a": 6.41, "c": 12.792}, "sites": [["Cd", "2a", 0, 0, 0], ["Cd", "4d", 0, 0.5, 0.25], ["Zn", "2b", 0, 0, 0.5], ["Te", "8i", 0.2377, 0.2377, 0.3802]], "relaxed_in": "r²SCAN+rVV10", "starting_structure": "a calculated one from the Alexandria database"}, "values": {"r²SCAN_gap_without_the_coupling_eV": 1.33, "r²SCAN_gap_with_the_coupling_eV": 1.07, "valence_top_at": "Γ", "conduction_bottom_at": "Γ", "valence_split_off_energy_eV": 0.84, "valence_spin_splitting_meV": 0, "valence_spin_splitting_coefficient_α_eV_Å": "under 0.05", "conduction_spin_splitting_meV": 0, "conduction_spin_splitting_coefficient_α_eV_Å": "under 0.05"}, "ground_state": {"method": "r²SCAN+rVV10", "program": "dft", "energy_above_hull_meV_per_atom": 4, "magnetic_order": "none"}, "notes_on_the_results": {"notes": ["Without the coupling, the valence edge at Γ has three levels within 20 meV. With it, the second pair of levels there lies 14 meV lower than the first, and the third 847 meV lower. That fits one threefold level which the crystal field has split, with a split-off energy of 840 meV, though the levels' orbitals weren't examined.", "Without the coupling, the conduction edge isn't a threefold level that lies clear of the other bands, so it gets no split-off energy.", "Spins at the valence edge: the band's two branches lie within 1 meV of each other. Near Γ they have no splitting that is linear in k, or one with a coefficient under 0.05 eV Å.", "Spins at the conduction edge: the band's two branches lie within 1 meV of each other. Near Γ they have no splitting that is linear in k, or one with a coefficient under 0.05 eV Å."]}, "run_times": {"this_property": ["r²SCAN single point, 2 runs (8 atoms): 6 s (32 k-points) and 15 s (147 k-points) on 4 vCPUs.", "r²SCAN single point with band energies, 2 runs (8 atoms, 32 k-points): 7 s (bands at 3 k-points) and 16 s (bands at 39 k-points) on 4 vCPUs (AMD EPYC).", "r²SCAN+SOC single point with band energies (8 atoms, 32 k-points, with a search for the band edges): 2.5 min on 16 vCPUs (Intel Xeon).", "Together these used 43 vCPU-minutes."]}}